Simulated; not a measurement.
{"formula": "Zr2Mo", "space_group": "Cmcm", "property": "relaxed structure and formation energy", "method": {"name": "r²SCAN", "program": "dft", "known_error": "On alloys and other crystals with few anions or none in our tests, it missed measured formation enthalpies by 0.05 eV per atom and volumes by 1.5% on average. Its competing phases and elements may have used any of our builds. Put on one zero, their energies agreed within 0.13 meV per atom in nine of ten, but about one magnetic run in fifty ended in another state."}, "notes": ["A learned potential took the relaxation's first steps, and DFT finished it. No distortion of lower symmetry was looked for, except any that an order of spins or orbitals brings, so the crystal may be unstable against one.", "The hull is built from a list of measured and predicted phases of these elements, in the same method. Most of those were relaxed by a learned potential and then loosely by DFT, which in a few left the potential's cell as it was.", "In our tests the cohesive energies of 22 transition metals missed by 0.4 eV per atom on average, and a compound carries its elements' errors in proportion.", "The states at the Fermi level are averaged over about 0.1 eV.", "A label such as Zr1 counts that element's sites, in the structure's order.", "The formation energy is relative to ω-Zr (lower in r²SCAN than its usual form) and bcc Mo.", "Our list of phases has no other structure of this formula, so none was compared."], "values": {"formation_energy_eV_per_atom": 0.039, "energy_above_hull_meV_per_atom": 104, "cohesive_energy_eV_per_atom": 5.63, "band_gap_eV": 0.0, "states_at_fermi_level_per_eV_per_atom": 1.02, "unenhanced_sommerfeld_coefficient_mJ_per_K2_per_mol_of_atoms": 2.39, "density_g_per_cm3": 7.57, "volume_Å3_per_atom": 20.35, "magnetic_order": "none", "dimensions_of_bonding": 3, "is_polar": false, "nearest_neighbours_Å": {"Zr–Mo": 2.72}, "neighbours": {"Zr1": "6 Mo (2 at 2.76 and 4 at 3.03 Å) and 8 Zr at 3.29 to 3.39 Å", "Zr2": "2 Mo at 2.72 Å (77° apart) and 10 Zr at 3.10 to 3.39 Å", "Mo": "8 Zr (2 at 2.72, 2 at 2.76 and 4 at 3.03 Å) and 4 Mo (2 at 3.38 and 2 at 3.39 Å)"}, "lowest_mixture_of_other_formulas": [{"formula": "ZrMo2", "space_group": "Fd-3m", "share_of_atoms": 0.5, "formation_energy_eV_per_atom": -0.13, "structure_is_from": "the Materials Project"}, {"formula": "Zr", "share_of_atoms": 0.5}], "energy_above_that_mixture_meV_per_atom": 104}, "structure": {"cell": {"a": 3.389, "b": 14.311, "c": 5.034}, "sites": [["Zr", "4c", 0, 0.0739, 0.25], ["Zr", "4c", 0, 0.7727, 0.25], ["Mo", "4c", 0, 0.4214, 0.25]], "relaxed_in": "r²SCAN", "before_relaxation": {"source": "a calculated one from the Open Quantum Materials Database", "space_group": "Cmcm", "cell": {"a": 3.392, "b": 14.334, "c": 5.021}, "sites": [["Zr", "4c", 0, 0.0748, 0.25], ["Zr", "4c", 0, 0.7712, 0.25], ["Mo", "4c", 0, 0.4211, 0.25]]}}, "notes_on_the_results": {"notes": ["No lower state came from starting with parallel or opposed spins."]}, "run_times": {"relaxation_and_ground_state": ["The learned potential PET-MAD, first guess at the structure, which DFT may not use (6 atoms): 8 s on 4 vCPUs (AMD EPYC).", "r²SCAN single point, 15 runs: from 11 s (6 atoms, 80 k-points, spin-polarised) to 50 s (12 atoms, 144 k-points, spin-polarised, light settings) on 4 vCPUs (Intel Xeon), summing to 6.9 min.", "r²SCAN single point, 2 runs (12 atoms, 144 k-points, spin-polarised, light settings): 17 s each on 16 vCPUs (Intel Xeon).", "r²SCAN relaxation, 2 runs (6 atoms, 6 steps): 12 s (360 k-points) and 16 s (750 k-points) on 16 vCPUs (Intel Xeon).", "r²SCAN single point with band energies (6 atoms, 360 k-points, bands at 304 k-points): 14 s on 16 vCPUs (Intel Xeon).", "Together these used 48 vCPU-minutes."]}}